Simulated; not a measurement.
{"series": "Knocking the modifier's own atom off bare Al(110), along the normal (4 in the cell, or 4.4 per nm²)", "what_changes": "the modifier, and with it the site", "about": "These values are gathered from the members' own records, and the series may have further members that aren't given here. A pair of members is compared in the methods that have both. The methods disagree on it if two put it in opposite orders, each by more than any stated margin, and it's otherwise too close to tell if one is within that margin. Signs are counted likewise. A percentage is null where the mean size is within the margin. Agreement between methods doesn't show that they're right.", "quantities": [{"quantity": "the least kick that takes it off, in eV", "methods_and_checks": ["Molecular dynamics in r²SCAN in VASP, on few k-points, with each threshold found to within 3%. Where surfaces are compared, each has one site, chosen for its few bonds to the host, and beside a foreign atom if any is. It needn't be the easiest site. A group's atoms all get the same velocity, and the threshold for a recoil of just one of them could be quite different. A sample was searched again in other functionals. Three thresholds in r²SCAN were checked against electron-beam damage. A threshold's largest part is the energy to free an atom, which was checked by 24 elements' cohesive energies, without zero-point or spin–orbit terms. In r²SCAN those are a mean of 0.36 eV (6%) off, and the differences between elements 0.51 eV (25%), of which 94% have the right sign. The three thresholds meet the marks that were set beforehand, but those differences miss theirs, of 20%, so a comparison between elemental solids is rough."], "members": [{"member": "added Br: Br from atom 65, with 1 bond to Al", "note": "BrAl leaves.", "r²SCAN": 3.77}, {"member": "added Cl: Cl from atom 65, with 1 bond to Al", "r²SCAN": 4.96}, {"member": "added F: F from atom 67, with 1 bond to Al", "r²SCAN": 8.34}, {"member": "added O: O from atom 66, with 2 bonds to Al", "r²SCAN": 10.4}]}, {"quantity": "the frozen removal energy, in eV", "methods_and_checks": ["In VASP, on few k-points. The energy to take the kicked atoms far away with every atom frozen, theirs and the slab's, as single points on the r²SCAN structure. The slab and the free atoms are each neutral, and each the lowest that a few starting spins led to. The other methods start from r²SCAN's electronic states, and only rVV10 has long-range dispersion. Nothing relaxes, so it's more than a desorption energy. It can't be measured."], "members": [{"member": "added Br: Br from atom 65, with 1 bond to Al", "r²SCAN": 3.29, "r²SCAN+rVV10": 3.42, "PBEsol": 3.37, "RPBE": 2.88}, {"member": "added Cl: Cl from atom 65, with 1 bond to Al", "r²SCAN": 3.77, "r²SCAN+rVV10": 3.86, "PBEsol": 3.91, "RPBE": 3.48}, {"member": "added F: F from atom 67, with 1 bond to Al", "r²SCAN": 7.05, "r²SCAN+rVV10": 7.06, "PBEsol": 7.28, "RPBE": 6.77}, {"member": "added O: O from atom 66, with 2 bonds to Al", "r²SCAN": 8.54, "r²SCAN+rVV10": 8.59, "PBEsol": 8.78, "RPBE": 8.0}], "agreement": {"margin": 0.1, "all methods": {"on_each_member's_sign": {"agree": 4, "disagree": 0}, "on_each_pair's_order": {"agree": 6, "disagree": 0}}, "r²SCAN+rVV10 against r²SCAN": {"on_each_member's_sign": {"agree": 4, "disagree": 0}, "on_each_pair's_order": {"agree": 6, "disagree": 0}, "mean_difference": 0.07, "mean_absolute_difference_as_percent_of_the_mean_size": 1.2, "mean_absolute_difference_in_changes_between_members_as_percent_of_their_mean_size": 2.1}, "PBEsol against r²SCAN": {"on_each_member's_sign": {"agree": 4, "disagree": 0}, "on_each_pair's_order": {"agree": 6, "disagree": 0}, "mean_difference": 0.173, "mean_absolute_difference_as_percent_of_the_mean_size": 3.0, "mean_absolute_difference_in_changes_between_members_as_percent_of_their_mean_size": 3.0}, "RPBE against r²SCAN": {"on_each_member's_sign": {"agree": 4, "disagree": 0}, "on_each_pair's_order": {"agree": 6, "disagree": 0}, "mean_difference": -0.38, "mean_absolute_difference_as_percent_of_the_mean_size": 6.7, "mean_absolute_difference_in_changes_between_members_as_percent_of_their_mean_size": 4.7}}}]}